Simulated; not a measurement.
{"formula": "CeSiBO5", "space_group": "P3_1", "property": "infrared spectrum", "method": {"name": "r²SCAN+U (U = 1 eV on Ce), from the harmonic vibrations at Γ and the Born charges, with those charges from Berry phases, and with the electronic permittivity in HSE06", "program": "dft", "known_error": "In our tests of r²SCAN on 200 measured infrared and Raman lines of 41 crystals, half of the frequencies were within 1.6% and nine in ten within 7%, soft ones worst, but no intensity was compared with a measurement; none of those tests was on a magnet."}, "notes": ["In our tests HSE06's electronic permittivity was 5% below the measured one in MnO, and 7 to 25% below PBEsol+U's in four oxides.", "By symmetry, the optical modes are 23A + 23E, seen in both Raman and infrared spectra.", "Only a few kinds of bond are examined in naming a mode's motion, so it may also stretch others.", "The lines are at their harmonic, transverse frequencies. Stability away from Γ wasn't calculated. Intensities are areas, averaged over directions and for a mole of the formula as it's written. A relative one has the largest as 100. Brackets give the direction of the field that is absorbed. Only the main shares of the kinetic energy are given.", "The remaining notes are on the crystal's structure and ground state.", "In our tests on UO₂, CeO₂ and CeF₃, the gap in r²SCAN+U was about 1 to 3 eV too narrow (against the measured gaps in Chen and Kaltsoyannis, J. Phys. Chem. C 126, 11426, 2022; Lukens et al., Chemical Science, 2023; and Itoh et al., Journal of Luminescence, 2009).", "r²SCAN+U can choose the wrong magnetic order, or give one to a crystal that really has none."], "caution": "The crystal's structure or ground state is in some doubt; see the notes after the results.", "values": {"infrared_active_lines": 46, "strongest_line_cm-1": 869, "its_intensity_km_per_mol": 1714, "total_intensity_km_per_mol": 7175, "highest_polar_longitudinal_frequency_cm-1": 1146, "lines": [{"frequency_cm-1": 90, "symmetry": "A (∥ c)", "relative_intensity": 0, "raman_active": true, "kinetic_energy": "Ce 67%, O 29%"}, {"frequency_cm-1": 101, "symmetry": "E (⊥ c)", "relative_intensity": 0, "raman_active": true, "kinetic_energy": "Ce 73%, O 22%"}, {"frequency_cm-1": 113, "symmetry": "E (⊥ c)", "relative_intensity": 0, "raman_active": true, "kinetic_energy": "Ce 71%, O 26%"}, {"frequency_cm-1": 120, "symmetry": "A (∥ c)", "relative_intensity": 0, "raman_active": true, "kinetic_energy": "Ce 66%, O 27%"}, {"frequency_cm-1": 143, "symmetry": "A (∥ c)", "relative_intensity": 0, "raman_active": true, "kinetic_energy": "O 58%, Ce 23%, Si 15%"}, {"frequency_cm-1": 149, "symmetry": "E (⊥ c)", "relative_intensity": 0, "raman_active": true, "kinetic_energy": "O 51%, Ce 43%"}, {"frequency_cm-1": 163, "symmetry": "A (∥ c)", "relative_intensity": 1, "raman_active": true, "kinetic_energy": "O 76%, Ce 18%"}, {"frequency_cm-1": 179, "symmetry": "A (∥ c)", "relative_intensity": 16, "raman_active": true, "kinetic_energy": "O 52%, Ce 37%"}, {"frequency_cm-1": 180, "symmetry": "E (⊥ c)", "relative_intensity": 31, "raman_active": true, "kinetic_energy": "O 47%, Ce 41%"}, {"frequency_cm-1": 193, "symmetry": "A (∥ c)", "relative_intensity": 0, "raman_active": true, "kinetic_energy": "O 58%, Ce 29%"}, {"frequency_cm-1": 200, "symmetry": "E (⊥ c)", "relative_intensity": 3, "raman_active": true, "kinetic_energy": "O 82%"}, {"frequency_cm-1": 250, "symmetry": "E (⊥ c)", "relative_intensity": 0, "raman_active": true, "kinetic_energy": "O 80%"}, {"frequency_cm-1": 256, "symmetry": "A (∥ c)", "relative_intensity": 0, "raman_active": true, "kinetic_energy": "O 93%"}, {"frequency_cm-1": 282, "symmetry": "E (⊥ c)", "relative_intensity": 0, "raman_active": true, "kinetic_energy": "O 81%, Si 16%"}, {"frequency_cm-1": 300, "symmetry": "A (∥ c)", "relative_intensity": 0, "raman_active": true, "kinetic_energy": "O 95%"}, {"frequency_cm-1": 311, "symmetry": "E (⊥ c)", "relative_intensity": 1, "raman_active": true, "kinetic_energy": "O 82%, Si 15%"}, {"frequency_cm-1": 338, "symmetry": "A (∥ c)", "relative_intensity": 0, "raman_active": true, "kinetic_energy": "O 86%"}, {"frequency_cm-1": 366, "symmetry": "E (⊥ c)", "relative_intensity": 4, "raman_active": true, "kinetic_energy": "O 90%"}, {"frequency_cm-1": 369, "symmetry": "A (∥ c)", "relative_intensity": 3, "raman_active": true, "kinetic_energy": "O 87%"}, {"frequency_cm-1": 400, "symmetry": "A (∥ c)", "relative_intensity": 0, "raman_active": true, "kinetic_energy": "O 85%"}, {"frequency_cm-1": 403, "symmetry": "E (⊥ c)", "relative_intensity": 1, "raman_active": true, "kinetic_energy": "O 79%, Si 18%"}, {"frequency_cm-1": 443, "symmetry": "E (⊥ c)", "relative_intensity": 16, "raman_active": true, "kinetic_energy": "O 69%, Si 24%"}, {"frequency_cm-1": 466, "symmetry": "A (∥ c)", "relative_intensity": 0, "raman_active": true, "kinetic_energy": "O 56%, Si 44%"}, {"frequency_cm-1": 480, "symmetry": "E (⊥ c)", "relative_intensity": 5, "raman_active": true, "kinetic_energy": "O 84%"}, {"frequency_cm-1": 484, "symmetry": "A (∥ c)", "relative_intensity": 4, "raman_active": true, "kinetic_energy": "O 70%, Si 25%"}, {"frequency_cm-1": 529, "symmetry": "A (∥ c)", "relative_intensity": 10, "raman_active": true, "kinetic_energy": "O 74%, B 20%"}, {"frequency_cm-1": 530, "symmetry": "E (⊥ c)", "relative_intensity": 1, "raman_active": true, "kinetic_energy": "O 88%"}, {"frequency_cm-1": 560, "symmetry": "E (⊥ c)", "relative_intensity": 3, "raman_active": true, "kinetic_energy": "O 59%, Si 30%"}, {"frequency_cm-1": 607, "symmetry": "A (∥ c)", "relative_intensity": 1, "raman_active": true, "kinetic_energy": "O 72%, B 16%"}, {"frequency_cm-1": 647, "symmetry": "E (⊥ c)", "relative_intensity": 5, "raman_active": true, "kinetic_energy": "O 91%"}, {"frequency_cm-1": 676, "symmetry": "A (∥ c)", "relative_intensity": 0, "raman_active": true, "kinetic_energy": "O 91%"}, {"frequency_cm-1": 737, "symmetry": "E (⊥ c)", "relative_intensity": 17, "raman_active": true, "kinetic_energy": "O 58%, B 38%"}, {"frequency_cm-1": 821, "symmetry": "E (⊥ c)", "relative_intensity": 8, "raman_active": true, "kinetic_energy": "O 57%, B 26%, Si 17%"}, {"frequency_cm-1": 830, "symmetry": "A (∥ c)", "relative_intensity": 19, "raman_active": true, "kinetic_energy": "O 63%, Si 33%"}, {"frequency_cm-1": 859, "symmetry": "A (∥ c)", "relative_intensity": 0, "raman_active": true, "kinetic_energy": "B 75%, O 21%", "motion": "stretches B–O"}, {"frequency_cm-1": 869, "symmetry": "E (⊥ c)", "relative_intensity": 100, "raman_active": true, "kinetic_energy": "O 62%, B 19%, Si 19%"}, {"frequency_cm-1": 902, "symmetry": "A (∥ c)", "relative_intensity": 0, "raman_active": true, "kinetic_energy": "O 75%, B 22%"}, {"frequency_cm-1": 920, "symmetry": "E (⊥ c)", "relative_intensity": 33, "raman_active": true, "kinetic_energy": "O 67%, B 18%, Si 16%", "motion": "stretches B–O"}, {"frequency_cm-1": 955, "symmetry": "A (∥ c)", "relative_intensity": 2, "raman_active": true, "kinetic_energy": "O 52%, Si 25%, B 23%"}, {"frequency_cm-1": 975, "symmetry": "E (⊥ c)", "relative_intensity": 0, "raman_active": true, "kinetic_energy": "O 61%, B 31%"}, {"frequency_cm-1": 985, "symmetry": "A (∥ c)", "relative_intensity": 41, "raman_active": true, "kinetic_energy": "O 53%, B 43%", "motion": "stretches B–O"}, {"frequency_cm-1": 1011, "symmetry": "A (∥ c)", "relative_intensity": 31, "raman_active": true, "kinetic_energy": "O 54%, Si 45%"}, {"frequency_cm-1": 1020, "symmetry": "E (⊥ c)", "relative_intensity": 15, "raman_active": true, "kinetic_energy": "O 52%, Si 39%"}, {"frequency_cm-1": 1028, "symmetry": "A (∥ c)", "relative_intensity": 8, "raman_active": true, "kinetic_energy": "B 54%, O 44%", "motion": "stretches B–O"}, {"frequency_cm-1": 1031, "symmetry": "E (⊥ c)", "relative_intensity": 33, "raman_active": true, "kinetic_energy": "B 56%, O 35%", "motion": "stretches B–O"}, {"frequency_cm-1": 1142, "symmetry": "E (⊥ c)", "relative_intensity": 1, "raman_active": true, "kinetic_energy": "B 49%, O 46%", "motion": "stretches B–O"}]}, "structure": {"cell": {"a": 6.858, "c": 6.698}, "sites": [["Ce", "3a", 0.0006, 0.412, 0], ["Si", "3a", 0.0018, 0.4168, 0.4989], ["B", "3a", -0.0141, 0.8852, 0.0264], ["O", "3a", -0.0057, 0.0535, 0.8912], ["O", "3a", 0.14, 0.3315, 0.3524], ["O", "3a", 0.1484, 0.6035, 0.6631], ["O", "3a", 0.3486, 0.1538, 0.3084], ["O", "3a", 0.5275, 0.3913, 0.6718]], "relaxed_in": "r²SCAN+U (U = 1 eV on Ce)", "starting_structure": "a measured one from the Crystallography Open Database"}, "ground_state": {"method": "r²SCAN+U", "program": "dft", "energy_above_hull_meV_per_atom": 0, "magnetic_order": "ferromagnetic", "kind_of_order_is_decided_in_this_method": false}, "notes_on_the_results": {"notes": ["The Born charges, as means over directions and each element's atoms, are 4.13 for Ce, 3.27 for Si, 2.55 for B and −1.99 for O. A line's dipole needn't follow from the mean Born charges, since their principal values run from −2.84 to −1.15 for O.", "The remaining notes are on the crystal's structure and ground state.", "The magnetic order is undecided, since the lowest states are too close to rank with confidence."]}, "run_times": {"this_property": ["r²SCAN+U finite-difference Γ-point phonons with their ground state (24 atoms, 4×4×4 k-mesh, spin-polarised): 45 min on 16 vCPUs (AMD EPYC).", "r²SCAN+U single point with Berry-phase polarisation, 49 runs (24 atoms, 5×5×5 k-mesh, spin-polarised): 77 s to 4.0 min each on 16 vCPUs (AMD EPYC), summing to 2.5 h.", "HSE06 single point (24 atoms, 18 k-points, spin-polarised): 6.5 min on 16 vCPUs (AMD EPYC).", "HSE06 DFPT permittivity and Born charges with their ground state (24 atoms, 18 k-points, spin-polarised): 22 min on 32 vCPUs (AMD EPYC).", "Together these used 66 vCPU-hours."]}}